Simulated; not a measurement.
{"formula": "Mg2Cu", "space_group": "Fddd", "property": "plasma frequency and Fermi velocity", "method": {"name": "r²SCAN", "program": "The DFT code and BoltzTraP2 26.3.1", "known_error": "In our tests on 28 metals, its plasma frequencies missed the measured ones by 13% in the median and were mostly too high, most of all in the magnets Fe and FeSn, at 1.7 and 2.6 times the measured."}, "notes": ["BoltzTraP2 interpolated the bands from 2970 irreducible k-points. The sums over the Fermi surface are at 300 K, without spin–orbit coupling. The plasma frequency is Drude's, unscreened. All electrons are taken to have one mean free path λ, which isn't calculated. Correlations that make electrons heavier are left out."], "values": {"plasma_frequency_eV": 5.75, "rms_fermi_velocity_1e5_m_per_s": 8.97, "resistivity_times_mean_free_path_1e-16_ohm_m2": 14.0, "lowest_plasma_frequency_eV": 5.2, "highest_plasma_frequency_eV": 6.33, "resistivity_times_mean_free_path_along_best_axis_1e-16_ohm_m2": 12.0, "resistivity_times_mean_free_path_along_worst_axis_1e-16_ohm_m2": 17.2}, "structure": {"origin_choice": 2, "cell": {"a": 5.199, "b": 8.986, "c": 18.229}, "sites": [["Mg", "16f", 0.125, 0.2903, 0.125], ["Mg", "16g", 0.125, 0.125, 0.5413], ["Cu", "16g", 0.125, 0.125, 0.2516]], "relaxed_in": "r²SCAN", "starting_structure": "a measured one from the Crystallography Open Database"}, "ground_state": {"method": "r²SCAN", "program": "dft", "energy_above_hull_meV_per_atom": 0, "magnetic_order": "none"}, "notes_on_the_results": {"notes": ["The plasma frequency is 6.33 eV along a, 5.66 along b and 5.20 along c, with a root mean square of 5.75.", "The resistivity times λ is 12.0 × 10⁻¹⁶ Ω m² along a, 13.8 along b and 17.2 along c, with a harmonic mean of 14.0."]}, "run_times": {"this_property": ["r²SCAN single point with band energies, 11 runs (12 atoms, 256 k-points): from 9 s (bands at 69 k-points) to 1.8 min (bands at 990 k-points) on 16 vCPUs, summing to 6.0 min.", "BoltzTraP2, band interpolation and Boltzmann transport, 5 runs (12 atoms, 8 bands): from 13 s (69 irreducible k-points) to 57 s (2,970 irreducible k-points) on 4 vCPUs (Intel Xeon), summing to 2.0 min.", "Together these used 1.7 vCPU-hours."]}}